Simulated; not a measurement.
{"formula": "V3Mn8Al", "space_group": "P3m1", "property": "relaxed structure and formation energy", "method": {"name": "r²SCAN", "program": "dft", "known_error": "On magnetic metals in our tests, it missed measured formation enthalpies by 0.08 eV per atom and volumes by 2% on average. Its competing phases and elements may have used any of our builds. Put on one zero, their energies agreed within 0.13 meV per atom in nine of ten, but about one magnetic run in fifty ended in another state."}, "notes": ["DFT took every step of the relaxation. No distortion of lower symmetry was looked for, except any that an order of spins or orbitals brings, so the crystal may be unstable against one.", "The hull is built from a list of measured and predicted phases of these elements, in the same method. Most of those were relaxed by a learned potential and then loosely by DFT, which in a few left the potential's cell as it was.", "In our tests the cohesive energies of 22 transition metals missed by 0.4 eV per atom on average, and a compound carries its elements' errors in proportion.", "The states at the Fermi level are averaged over about 0.1 eV.", "A label such as V1 counts that element's sites, in the structure's order.", "The formation energy is relative to bcc V, antiferromagnetic δ-Mn (lower in r²SCAN than its usual form) and fcc Al.", "r²SCAN can give a metal moments that are too large, or that the real one lacks, and can choose the wrong order."], "structure": {"cell": {"a": 4.902, "c": 7.6}, "sites": [["V", "1a", 0, 0, 0], ["V", "1a", 0, 0, 0.386], ["V", "1b", "1/3", "2/3", 0.5101], ["Mn", "1c", "2/3", "1/3", 0.4357], ["Mn", "1c", "2/3", "1/3", 0.9396], ["Mn", "3d", 0.4933, 0.5067, 0.1897], ["Mn", "3d", 0.8388, 0.1612, 0.688], ["Al", "1b", "1/3", "2/3", 0.8774]], "relaxed_in": "r²SCAN", "before_relaxation": {"source": "a guess, made by putting other elements into another crystal's structure, and relaxing or resizing it with learned potentials", "space_group": "P3m1", "cell": {"a": 4.97, "c": 7.924}, "sites": [["V", "1a", 0, 0, 0], ["V", "1a", 0, 0, 0.3696], ["V", "1b", "1/3", "2/3", 0.5117], ["Mn", "1c", "2/3", "1/3", 0.4463], ["Mn", "1c", "2/3", "1/3", 0.9476], ["Mn", "3d", 0.4957, 0.5043, 0.2048], ["Mn", "3d", 0.8388, 0.1612, 0.6901], ["Al", "1b", "1/3", "2/3", 0.8897]]}}, "values": {"formation_energy_eV_per_atom": 0.042, "energy_above_hull_meV_per_atom": 242, "cohesive_energy_eV_per_atom": 3.58, "band_gap_eV": 0.0, "states_at_fermi_level_per_eV_per_atom": 0.76, "unenhanced_sommerfeld_coefficient_mJ_per_K2_per_mol_of_atoms": 1.8, "density_g_per_cm3": 6.5, "volume_Å3_per_atom": 13.18, "magnetic_order": "ferrimagnetic", "kind_of_order_is_decided_in_this_method": true, "net_moment_μB_per_formula_unit": 2.68, "dimensions_of_bonding": 3, "is_polar": true, "nearest_neighbours_Å": {"Mn–Mn": 2.35, "V–Mn": 2.67, "Mn–Al": 2.74}, "neighbours": {"V1": "12 Mn (3 at 2.74, 6 at 2.84 and 3 at 2.87 Å), 1 V at 2.93 Å and 3 Al at 2.98 Å", "V2": "12 Mn (3 at 2.67, 3 at 2.86 and 6 at 2.87 Å) and 4 V (1 at 2.93 and 3 at 2.98 Å)", "V3": "12 Mn (3 at 2.79, 6 at 2.80 and 3 at 2.89 Å), 1 Al at 2.79 Å and 3 V at 2.98 Å", "Mn1": "6 Mn (3 at 2.38 and 3 at 2.41 Å) and 6 V (3 at 2.86 and 3 at 2.89 Å) [icosahedron]", "Mn2": "6 Mn (3 at 2.40 and 3 at 2.41 Å), 3 V at 2.87 Å and 3 Al at 2.87 Å [icosahedron]", "Mn3": "6 Mn at 2.35 to 2.55 Å, 1 Al at 2.74 Å and 5 V (1 at 2.79, 2 at 2.84 and 2 at 2.87 Å) [icosahedron]", "Mn4": "6 Mn (2 at 2.37, 2 at 2.41 and 2 at 2.53 Å), 4 V (1 at 2.67, 1 at 2.74 and 2 at 2.80 Å) and 2 Al at 2.84 Å [icosahedron]", "Al": "12 Mn (3 at 2.74, 6 at 2.84 and 3 at 2.87 Å) and 4 V (1 at 2.79 and 3 at 2.98 Å)"}, "lowest_mixture_of_other_formulas": [{"formula": "VMn2", "space_group": "I4/mmm", "share_of_atoms": 0.5, "formation_energy_eV_per_atom": -0.161, "structure_is_by_analogy": true}, {"formula": "Mn2VAl", "space_group": "Fm-3m", "share_of_atoms": 0.333, "formation_energy_eV_per_atom": -0.359, "structure_is_from": "the Materials Project"}, {"formula": "Mn", "share_of_atoms": 0.167}], "energy_above_that_mixture_meV_per_atom": 242}, "notes_on_the_results": {"notes": ["Another structure of this formula, one built by analogy with a form of Ta₃Mn₈Al, in space group P3m1 too, with much the same sites but 11% larger in volume, lies 26 meV per atom above the crystal."]}, "run_times": {"relaxation_and_ground_state": ["The learned potential PET-OMat, first guess at the structure, which DFT may not use (12 atoms): 9 s on 4 vCPUs (AMD EPYC).", "r²SCAN single point, 4 runs (12 atoms, spin-polarised): from 36 s (75 k-points) to 3.0 min (320 k-points, light settings) on 4 vCPUs, summing to 5.9 min.", "r²SCAN single point (12 atoms, 384 k-points, spin-polarised, light settings): 4.5 min on 16 vCPUs (AMD EPYC).", "r²SCAN relaxation, 17 runs (spin-polarised): from 10 s (12 atoms, 288 k-points, 2 steps) to 2.8 min (12 atoms, 288 k-points, 9 steps) on 16 vCPUs, summing to 16 min.", "r²SCAN single point, 38 runs (12 atoms, light settings): from 11 s (384 k-points) to 2.2 min (320 k-points, spin-polarised) on 4 vCPUs, summing to 27 min.", "r²SCAN single point, 127 runs (spin-polarised): from 7 s to 2.5 min (both of those: 12 atoms, 384 k-points, light settings) on 16 vCPUs, summing to 61 min.", "r²SCAN single point with band energies (12 atoms, 700 k-points, bands at 190 k-points, spin-polarised): 54 s on 16 vCPUs (Intel Xeon).", "Together these used 24 vCPU-hours."]}}